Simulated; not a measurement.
{"formula": "K2TlVTe4", "space_group": "I-42m", "property": "orbital make-up of the electronic states", "method": {"name": "r²SCAN+rVV10, with Löwdin's projections of the states", "program": "our DFT code", "known_error": "In our tests on 61 crystals, our DFT code and VASP agreed within 0.05 eV on a centre and 1 point on a share nine times in ten, but another choice of orbitals often changes a share by 10 to 60% of itself, and typically moves a centre by 0.1 eV, or by 0.3 for an early metal's d and 0.7 for a metal's p."}, "notes": ["Our DFT code projects the states on free atoms' orbitals, made orthogonal by Löwdin's method, and our own script averages over energy, so counts and shares are approximate.", "A shell's centre is the mean energy of the middle 80% of its filled states, over all its element's atoms, and its marks are the means around their 10% and 90% points. Its count includes its share of the bonds, so a formally empty shell has one too.", "Energies are from the valence-band top, and states are counted down to −17 eV. A shell may have gaps between its marks, so its centre is a mean and needn't be a level. Weight in a distant band can pull a mark far out, and the centre too.", "The shares of the highest filled and the lowest empty state are means over any states that are degenerate with them. Those within 0.3 eV can differ, since a flatter band nearby can outweigh that state.", "The rest of the states lies in shells that aren't named, such as most elements' outer s, or in no orbital, as between the atoms. Most metals' empty p shells aren't projected on, so their neighbours' counts and shares take in part of that weight.", "These states are calculated without spin–orbit coupling, which would split Te 5p and Tl 6p.", "The remaining notes are on the crystal's structure and ground state.", "Without spin–orbit coupling, a narrow gap in r²SCAN+rVV10 of a compound of Sb, Te, Hg or Tl can be too wide as well as too narrow.", "With spin–orbit coupling a gap in r²SCAN+rVV10 is usually too narrow, so it needn't be nearer the real one than the gap without."], "structure": {"cell": {"a": 8.345, "c": 8.116}, "sites": [["K", "4c", 0, 0.5, 0], ["Tl", "2a", 0, 0, 0], ["V", "2b", 0, 0, 0.5], ["Te", "8i", 0.1679, 0.1679, 0.3104]], "relaxed_in": "r²SCAN+rVV10", "starting_structure": "a calculated one from the Alexandria database"}, "values": {"filled_shells": {"K 3p": {"electrons_per_atom": 6.0, "centre_eV": -13.87, "lower_mark_eV": -13.9, "upper_mark_eV": -13.8}, "Tl 6s": {"electrons_per_atom": 1.8, "centre_eV": -4.61, "lower_mark_eV": -6.2, "upper_mark_eV": -0.5}, "Tl 6p": {"electrons_per_atom": 1.3, "centre_eV": null, "lower_mark_eV": null, "upper_mark_eV": -0.8}, "V 3d": {"electrons_per_atom": 3.8, "centre_eV": -1.55, "lower_mark_eV": -3.3, "upper_mark_eV": -0.6}, "Te 5s": {"electrons_per_atom": 1.8, "centre_eV": -10.16, "lower_mark_eV": -10.9, "upper_mark_eV": -8.9}, "Te 5p": {"electrons_per_atom": 4.6, "centre_eV": -1.61, "lower_mark_eV": -3.0, "upper_mark_eV": -0.5}}, "shares_within_0.3_eV_of_the_valence_band_top_percent": {"Te 5p": 85, "V 3d": 6, "Tl 6s": 4, "Tl 6p": 2, "the rest": 2}, "shares_within_0.3_eV_of_the_conduction_band_bottom_percent": {"V 3d": 75, "Te 5p": 16, "Tl 6p": 2, "the rest": 7}, "shares_of_the_highest_filled_state_percent": {"Te 5p": 99, "the rest": 1}, "shares_of_the_lowest_empty_state_percent": {"V 3d": 82, "Te 5p": 6, "the rest": 11}}, "ground_state": {"method": "r²SCAN+rVV10", "program": "our DFT code", "energy_above_hull_meV_per_atom": 47, "magnetic_order": "none"}, "notes_on_the_results": {"notes": ["Part of Tl 6p lies far down, among the s bands, which pull its lower mark down to −10.3 eV, and can pull its centre too, which comes out at −3.36 eV, so neither is given as a value.", "The highest energy at which K 3p holds most of the states is −13.79 eV, and the next band begins 2.60 eV above that."]}, "run_times": {"this_property": ["Our DFT code, r²SCAN+rVV10 single point with density of states (8 atoms, 5×5×5 k-mesh, 10×10×10 k-mesh for the density of states): 46 s on 16 vCPUs (Intel Xeon)."]}}